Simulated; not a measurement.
{"formula": "WMoSe4", "space_group": "P-3m1", "property": "shifts of the vibrations at Γ with pressure", "method": {"name": "harmonic modes at Γ, from force constants by displacements in r²SCAN+rVV10, in cells with 2% less and more volume, with the shape and atoms relaxed", "program": "The DFT code, with our own scripts for the modes and their slopes", "known_error": "In our tests on 14 insulators without moments, half of 62 measured slopes, all under 10 cm⁻¹ per GPa, were met within 0.4, and nine in ten within 1.1."}, "notes": ["A Grüneisen parameter is −d ln ν/d ln V, and a slope is that times the frequency over the bulk modulus, both at zero pressure and 0 K.", "Under 50 cm⁻¹ neither a Grüneisen parameter nor a slope counts as a value, since a small error in the forces can change them much.", "In our tests, two codes' Grüneisen parameters differed by up to 0.15 for lines above 170 cm⁻¹, and mostly by up to 0.4 for those from 90 to 150, and none under 90 was compared. For a line near 90 cm⁻¹ that pressure softens fast, they were −5.9 and −4.4.", "Polar modes are taken at their transverse frequencies.", "The values leave out spin–orbit coupling."], "caution": "Some of these results are doubtful; see the notes after them.", "values": {"highest_mode_slope_cm-1_per_GPa": 2.1, "highest_mode_gruneisen_parameter": 0.23, "least_gruneisen_parameter_of_modes_from_50_cm-1": 0.2, "modes": [{"frequency_cm-1": 16, "symmetry": "Eg", "allowed_in": "Raman", "gruneisen_parameter": null, "slope_cm-1_per_GPa": null, "kinetic_energy_and_motion": "Se 51%, W 37%"}, {"frequency_cm-1": 16, "symmetry": "Eu", "allowed_in": "infrared", "gruneisen_parameter": null, "slope_cm-1_per_GPa": null, "kinetic_energy_and_motion": "Se 55%, W 23%, Mo 22%"}, {"frequency_cm-1": 24, "symmetry": "Eg", "allowed_in": "Raman", "gruneisen_parameter": null, "slope_cm-1_per_GPa": null, "kinetic_energy_and_motion": "Se 57%, Mo 26%, W 17%"}, {"frequency_cm-1": 28, "symmetry": "A1g", "allowed_in": "Raman", "gruneisen_parameter": null, "slope_cm-1_per_GPa": null, "kinetic_energy_and_motion": "Se 50%, W 38%"}, {"frequency_cm-1": 29, "symmetry": "A2u", "allowed_in": "infrared", "gruneisen_parameter": null, "slope_cm-1_per_GPa": null, "kinetic_energy_and_motion": "Se 55%, W 23%, Mo 22%"}, {"frequency_cm-1": 41, "symmetry": "A1g", "allowed_in": "Raman", "gruneisen_parameter": null, "slope_cm-1_per_GPa": null, "kinetic_energy_and_motion": "Se 57%, Mo 27%, W 16%"}, {"frequency_cm-1": 169, "symmetry": "Eu", "allowed_in": "infrared", "gruneisen_parameter": 0.2, "slope_cm-1_per_GPa": 1.1, "kinetic_energy_and_motion": "Se 100%"}, {"frequency_cm-1": 169, "symmetry": "Eg", "allowed_in": "Raman", "gruneisen_parameter": 0.3, "slope_cm-1_per_GPa": 1.4, "kinetic_energy_and_motion": "Se 100%"}, {"frequency_cm-1": 175, "symmetry": "Eu", "allowed_in": "infrared", "gruneisen_parameter": 0.23, "slope_cm-1_per_GPa": 1.1, "kinetic_energy_and_motion": "Se 100%; stretches W–Se"}, {"frequency_cm-1": 176, "symmetry": "Eg", "allowed_in": "Raman", "gruneisen_parameter": 0.29, "slope_cm-1_per_GPa": 1.3, "kinetic_energy_and_motion": "Se 100%; stretches W–Se"}, {"frequency_cm-1": 244, "symmetry": "A2u", "allowed_in": "infrared", "gruneisen_parameter": 0.23, "slope_cm-1_per_GPa": 1.4, "kinetic_energy_and_motion": "Se 100%; stretches Mo–Se"}, {"frequency_cm-1": 247, "symmetry": "A1g", "allowed_in": "Raman", "gruneisen_parameter": 0.37, "slope_cm-1_per_GPa": 2.4, "kinetic_energy_and_motion": "Se 100%; stretches Mo–Se"}, {"frequency_cm-1": 248, "symmetry": "Eg", "allowed_in": "Raman", "gruneisen_parameter": 0.21, "slope_cm-1_per_GPa": 1.3, "kinetic_energy_and_motion": "Se 54%, W 46%; stretches W–Se"}, {"frequency_cm-1": 248, "symmetry": "Eu", "allowed_in": "infrared", "gruneisen_parameter": 0.21, "slope_cm-1_per_GPa": 1.3, "kinetic_energy_and_motion": "Se 54%, W 46%; stretches W–Se"}, {"frequency_cm-1": 252, "symmetry": "A2u", "allowed_in": "infrared", "gruneisen_parameter": 0.25, "slope_cm-1_per_GPa": 1.6, "kinetic_energy_and_motion": "Se 100%; stretches W–Se"}, {"frequency_cm-1": 254, "symmetry": "A1g", "allowed_in": "Raman", "gruneisen_parameter": 0.38, "slope_cm-1_per_GPa": 2.5, "kinetic_energy_and_motion": "Se 100%; stretches W–Se"}, {"frequency_cm-1": 287, "symmetry": "Eg", "allowed_in": "Raman", "gruneisen_parameter": 0.22, "slope_cm-1_per_GPa": 1.6, "kinetic_energy_and_motion": "Mo 62%, Se 38%; stretches Mo–Se"}, {"frequency_cm-1": 287, "symmetry": "Eu", "allowed_in": "infrared", "gruneisen_parameter": 0.23, "slope_cm-1_per_GPa": 1.7, "kinetic_energy_and_motion": "Mo 62%, Se 38%; stretches Mo–Se"}, {"frequency_cm-1": 308, "symmetry": "A2u", "allowed_in": "infrared", "gruneisen_parameter": 0.21, "slope_cm-1_per_GPa": 1.7, "kinetic_energy_and_motion": "Se 54%, W 46%; stretches W–Se"}, {"frequency_cm-1": 309, "symmetry": "A1g", "allowed_in": "Raman", "gruneisen_parameter": 0.26, "slope_cm-1_per_GPa": 2.1, "kinetic_energy_and_motion": "Se 55%, W 45%; stretches W–Se"}, {"frequency_cm-1": 354, "symmetry": "A2u", "allowed_in": "infrared", "gruneisen_parameter": 0.2, "slope_cm-1_per_GPa": 1.8, "kinetic_energy_and_motion": "Mo 62%, Se 38%; stretches Mo–Se"}, {"frequency_cm-1": 355, "symmetry": "A1g", "allowed_in": "Raman", "gruneisen_parameter": 0.23, "slope_cm-1_per_GPa": 2.1, "kinetic_energy_and_motion": "Mo 62%, Se 38%; stretches Mo–Se"}], "bulk_modulus_GPa": 39, "percent_change_of_axes_for_1_percent_of_volume": {"a": 0.12, "c": 0.76}}, "structure": {"cell": {"a": 3.303, "c": 26.241}, "sites": [["W", "2d", "1/3", "2/3", 0.1252], ["Mo", "2d", "1/3", "2/3", 0.6247], ["Se", "2d", "1/3", "2/3", 0.3121], ["Se", "2d", "1/3", "2/3", 0.4384], ["Se", "2d", "1/3", "2/3", 0.8113], ["Se", "2d", "1/3", "2/3", 0.9382]], "relaxed_in": "r²SCAN+rVV10", "starting_structure": "a calculated one from the Alexandria database"}, "ground_state": {"method": "r²SCAN+rVV10", "program": "dft", "energy_above_hull_meV_per_atom": 1, "magnetic_order": "none"}, "notes_on_the_results": {"notes": ["The lowest frequency is too near zero to tell whether the crystal would distort, since for such a vibration a real one under 20 cm⁻¹ can't be told from an imaginary one.", "In its harmonic spectrum, by frozen waves, a mode at Γ or on the zone's boundary is too soft, beside the calculation's noise, to be sure of its frequency or that it's real.", "The remaining notes are on the crystal's structure and ground state.", "At its size, the gap in r²SCAN+rVV10 is typically 20 to 40% too narrow, by our tests, and can be under half the real one."]}, "run_times": {"this_property": ["r²SCAN+rVV10 relaxation in a fixed cell, 5 runs (12 atoms, 225 k-points): from 9 s (1 step) to 15 s (4 steps) on 16 vCPUs (AMD EPYC), summing to 64 s.", "r²SCAN+rVV10 finite-difference Γ-point phonons with their ground state, 4 runs (12 atoms): from 85 s (144 k-points) to 4.2 min (450 k-points) on 16 vCPUs (AMD EPYC), summing to 13 min.", "Together these used 3.8 vCPU-hours."]}}